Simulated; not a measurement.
{"what": "the O 1s, Ga 2p and N 1s XPS lines at a defect", "defect": "a dangling bond on N, backed by three Ga", "passivant": "O in place of the N", "place": "1.1 Å into the GaN from interface 2, the N face, (000-1), of GaN under SiO₂", "stack": "SiO₂ on the polar faces of GaN", "series": ["XPS lines: O in place of the N on the dangling bonds in a stack of SiO₂ on the polar faces of GaN"], "model": "The clean cell has 266 atoms and is 11.5 × 11.5 Å in the plane. It repeats 12 Å of GaN and 13 Å of amorphous SiO₂, with no vacuum. In the plane the GaN has r²SCAN's lattice constant (a = 3.184 Å). The film is one small, fully bonded network of about 2.3 g/cm³, which stands in for the glass. Interface 1 has 12 Ga–O bonds to the film. Interface 2 has seven N–Si and four N–Ga bonds to the film, with four Ga atoms in the film beside it. Both faces' bonding was chosen by counting electrons, to fill every bond and to offset the crystal's polarisation. The cell has one threefold Ga atom and three threefold O atoms. The cell is one of 48 networks that were annealed by switching bonds under a model of springs, with six H atoms on chosen sorts of site. The learned potential PET-MAD relaxed the lowest, and r²SCAN chose among eight for a low energy, a clean gap, a small field in the channel and a usual density. The cell was aged until 47 anneals and pushes with PET-MAD proposed nothing that r²SCAN put 0.01 eV lower. r²SCAN then relaxed its atoms and its period. A real interface has many local structures, and this is only one.", "method": "XPS binding energies by ΔSCF in VASP 6.6.1, with plane waves to 420 eV and PAW potentials, in the screened hybrid HSE06, the meta-GGA r²SCAN and the GGA PBEsol, each self-consistent. A binding energy is the total energy with one core electron taken from one atom, less the ground state's, with the atoms held. The valence electrons relax about the hole. The hole is spherical and has no spin, and the other core electrons are frozen, so there are no multiplets, spin–orbit splittings, satellites or widths. The structures were relaxed beforehand in our DFT code's HSE06. The runs have the one k-point (¼, ¼, ¼). The electron leaves the cell, and the hole's periodic images are removed by this study's own solution of Komsa and Pasquarello's model, with the layers' calculated optical permittivities. That leaves a lone hole at its nearest interface, with the thick layer on each side going on for ever, and with any layer of under 8.5 Å between them as it is. No layer has free carriers. The defect has the lowest form that a search found near its site, from starts that were built by rule or proposed by learned potentials. It's named as it was built, and its bonds show what it became. Only a few of the added and near atoms have a hole. Most near ones were picked for a bond to an added atom or for the largest change of their potential in our DFT code, so they aren't typical. Each charge has the spin that a search for lower electronic states found in our DFT code, and keeps it with the hole. Of the charges that stayed at the defect, those given are up to three that HSE06 has lowest as the Fermi level crosses the gap of GaN, with the one at its top, and the neutral one of a bare O vacancy. None under −4 was tried, and those over +4 only for some impurities and added protons. The defect's own images are removed by that model too, with static permittivities, and its cell is lined up with the clean stack at the far atoms. The PAW files are Ga_d, H, N, O and Si_GW. VASP's warning from BRMIX comes once, as a charged cell's run starts from neutral atoms' densities, and is harmless there. Where mixing didn't settle, a run went on by direct minimisation, and any error from FEXCP is that first try's.", "known_errors": "Against measurements, this study's HSE06 values (r²SCAN's at metals) were off on average by 0.32 eV (28.4%) in 55 shifts of atoms at interfaces or defects (with the right sign in 50 of the 51 of 0.3 eV or more), 0.33 eV (12.1%) in 16 shifts between layers (with the right sign in 16 of the 16 of 0.3 eV or more) and 0.42 eV (42% of a typical shift of 1 eV) in 38 lines counted from another element's or from a metal's Fermi level. Our marks are 25% with nine right signs in ten for each of the first two groups, and 0.5 eV for the third. By those, the first misses. Without GeO₂'s values, whose miss led us to change Ge's PAW file, the first group was 0.29 eV (26.6%) off, and the first misses. 49 more measured values have no calculated one. A measured peak's assignment to a bonding is itself often inferred, and some were measured on another shell, as Ga's and Ge's 3d. Of the shifts in the first two groups, O's 12 were 0.50 eV (32.1%) off; Ga's 6 were 0.39 eV (55%) off, too small. As a test of the frozen core, HSE06's shifts between gas molecules were set against all-electron ΔSCF in PySCF: O 1s was, on average over 15 shifts, 0.02 eV (1%) off; Ga 2p was, on average over 2 shifts, 0.08 eV (5%) too large; N 1s was, on average over 5 shifts, 0.07 eV (2%) off. In r²SCAN, a cell of twice the area moved six shifts in three clean stacks by up to 0.04 eV (4% of a shift of 1 eV), and a 4 × 4 mesh of k-points by up to 0.01. A shift between two layers includes this model's interface dipole. Its error can only be judged from the band offsets, which have the functional's own error too. In our DFT code's HSE06 its barrier for holes from GaN into amorphous SiO₂, at its (0001) face, is 1.16 eV (53%) under the median of 4 laboratories' measurements, which span 1.4 eV. In our DFT code's HSE06 its barrier for holes from GaN into amorphous SiO₂, at its (000-1) face, is 1.60 eV (60%) under the median of 2 laboratories' measurements, which span 1.1 eV. Over this study's defects the size checks average 0.02, 0.03 and 0.07 eV at charges 0, ±1 and ±2 (about 9, 3 and 6% of the initial-state changes), though far-reaching forms have none. At ±3 and ±4, where few have one, the correction for the defect's images averages 0.4 eV (25%). No higher charge has one, so those are the least sure. ", "conventions": "A shift is positive where the binding energy is higher, and counts from a layer's mean line in the clean stack: O 1s from that of the amorphous SiO₂ and Ga 2p and N 1s from that of the GaN. A mean line is that of the layer's regular inner atoms, with their mean initial state and the mean screening of up to three of them. A shift's initial-state part is that of the core's Kohn–Sham level in the ground state, and its final-state part is the rest, which comes from how the hole is screened. Each binding energy is calculated as a difference from the same line in a gas, and put on an absolute scale by the measured O 1s at 539.9 eV in H₂O (as given in Huang, J. Chem. Theory Comput., 20, 7990, 2024) and N 1s at 405.56 eV in NH₃ (as given in Huang, J. Chem. Theory Comput., 20, 7990, 2024). A shift uses no measured value. The valence edge of GaN is its bulk's, at the layer's middle in the clean stack, in each functional's own bands, and a crystal's includes spin–orbit coupling. Its distance from this cell's last filled level is our DFT code's, with r²SCAN's for PBEsol. A measurement from the Fermi level is higher by that level's height over the edge. An IAO charge is an atom's charge in our DFT code's intrinsic atomic orbitals, in HSE06, without the hole. Atoms keep their numbers in the clean stack. A depth counts from the plane that divides two layers, which an interface's own atoms can lie on either side of. Interface 1 is the Ga face, (0001), of GaN under SiO₂. Interface 2 is the N face, (000-1), of GaN under SiO₂. Added atoms follow the last. A change is an atom's binding energy with the defect, less its own in the clean stack. Places in Å count from the defect's centre, with z across the layers.", "mean_lines_of_the_clean_stack": [{"line": "Ga 2p", "layer": "GaN", "inner_atoms": 45, "of_which_a_hole_counts_in_the_mean": 1, "shift_eV": "the zero", "Ga 2p binding energy from the valence edge of GaN, less that of gaseous GaCl₃ from the vacuum, eV": {"HSE06": -11.11, "r²SCAN": -10.52, "PBEsol": -10.16}, "standard_deviation_of_their_initial_state_shifts_in_PBEsol_eV": 0.11, "slope_of_the_layer's_initial_state_shifts_along_z_in_PBEsol_eV_per_nm": -0.02, "part of the line that is screening by the other layers, in the continuum model, eV": 0.05}, {"line": "N 1s", "layer": "GaN", "inner_atoms": 45, "of_which_a_hole_counts_in_the_mean": 1, "shift_eV": "the zero", "N 1s binding energy from the valence edge of GaN, eV": {"HSE06": 395.29, "r²SCAN": 395.77, "PBEsol": 396.26}, "standard_deviation_of_their_initial_state_shifts_in_PBEsol_eV": 0.08, "slope_of_the_layer's_initial_state_shifts_along_z_in_PBEsol_eV_per_nm": -0.02, "part of the line that is screening by the other layers, in the continuum model, eV": 0.05}, {"line": "O 1s", "layer": "amorphous SiO₂", "inner_atoms": 36, "of_which_a_hole_counts_in_the_mean": 3, "shift_eV": "the zero", "O 1s binding energy from the valence edge of GaN, eV": {"HSE06": 529.62, "r²SCAN": 530.25, "PBEsol": 530.56}, "standard_deviation_of_their_initial_state_shifts_in_PBEsol_eV": 0.16, "slope_of_the_layer's_initial_state_shifts_along_z_in_PBEsol_eV_per_nm": 0.08, "part of the line that is screening by the other layers, in the continuum model, eV": -0.13}], "the_same_atoms_in_the_clean_stack": [{"atom": "Ga25", "place": "1.4 Å into the GaN from interface 2", "bonds_angstrom": {"N9": 1.9, "N7": 1.926, "N10": 1.942, "N40": 1.951}, "iao_charge": 0.87, "Ga 2p shift, eV": {"HSE06": -0.02, "r²SCAN": -0.01, "PBEsol": 0.0}, "parts_of_PBEsol's_shift_eV": {"initial_state": -0.14, "final_state": 0.14}}, {"atom": "N10", "place": "0.7 Å into the GaN from interface 2", "bonds_angstrom": {"Si196": 1.826, "Ga26": 1.936, "Ga25": 1.942, "Ga28": 1.943}, "iao_charge": -0.93, "N 1s shift, eV": {"HSE06": 0.16, "r²SCAN": 0.16, "PBEsol": 0.15}, "parts_of_PBEsol's_shift_eV": {"initial_state": -0.21, "final_state": 0.36}}], "with_the_defect": [{"charge": "0", "net_spin_moment_mu_B": 0, "Fermi levels at which our DFT code's HSE06 has it lowest of the charges that stayed at the defect, in eV over the valence edge of GaN where that layer comes nearest, in a gap of 3.21 eV": [0.0, 3.21], "place": "1.1 Å into the GaN from interface 2", "new_bonds_angstrom": {"Ga19–O267": 1.89, "Ga20–O267": 1.88, "Ga25–O267": 1.89}, "atoms_with_a_hole": [{"atom": "O267", "which": "added", "place": "1.1 Å into the GaN from interface 2", "bonds_angstrom": {"Ga20": 1.884, "Ga19": 1.886, "Ga25": 1.886}, "bond_angles_degrees": [116, 116, 116], "iao_charge": -0.73, "O 1s shift, eV": {"HSE06": -0.54, "r²SCAN": -0.58, "PBEsol": -0.54}, "parts_of_PBEsol's_shift_eV": {"initial_state": 1.09, "final_state": -1.63}}, {"atom": "Ga25", "which": "bonded to the added O", "place": "1.5 Å into the GaN from interface 2", "bonds_angstrom": {"O267": 1.886, "N9": 1.892, "N10": 1.93, "N40": 1.946}, "iao_charge": 0.94, "Ga 2p shift, eV": {"HSE06": 0.2, "r²SCAN": 0.2, "PBEsol": 0.19}, "parts_of_PBEsol's_shift_eV": {"initial_state": -0.05, "final_state": 0.24}, "change_eV": {"HSE06": 0.22, "r²SCAN": 0.2, "PBEsol": 0.19}, "parts_of_PBEsol's_change_eV": {"initial_state": 0.09, "final_state": 0.1}}, {"atom": "N10", "which": "3.1 Å from the defect's centre", "place": "0.7 Å into the GaN from interface 2", "bonds_angstrom": {"Si196": 1.832, "Ga25": 1.93, "Ga26": 1.937, "Ga28": 1.955}, "iao_charge": -0.93, "N 1s shift, eV": {"HSE06": 0.25, "r²SCAN": 0.25, "PBEsol": 0.24}, "parts_of_PBEsol's_shift_eV": {"initial_state": -0.11, "final_state": 0.35}, "change_eV": {"HSE06": 0.1, "r²SCAN": 0.09, "PBEsol": 0.09}, "parts_of_PBEsol's_change_eV": {"initial_state": 0.1, "final_state": -0.01}}], "near_atoms_angstrom": {"O267": [0.0, 0.0, 0.0], "Ga20": [-1.33, 1.25, 0.46], "Ga19": [-0.44, -1.81, 0.28], "Ga25": [1.78, 0.5, 0.36], "Ga52": [-0.01, -0.04, 2.9], "N34": [-0.45, -1.83, 2.25], "N40": [1.76, 0.5, 2.31], "N35": [-1.34, 1.26, 2.37], "O159": [0.12, -1.83, -2.43], "N8": [-0.94, 2.92, -0.34], "N10": [2.17, 2.23, -0.39], "N4": [-3.07, 0.77, -0.13], "N12": [-2.15, -2.28, -0.48], "N9": [3.09, -0.75, -0.19], "N14": [0.96, -3.04, -0.24], "O171": [-1.68, 0.64, -2.7], "H176": [-2.97, 0.78, -1.14]}, "PBEsol's initial-state changes of the near atoms' lines, with no hole, eV": {"Ga20 2p": 0.07, "Ga19 2p": 0.07, "Ga25 2p": 0.09, "Ga52 2p": -0.02, "N34 1s": -0.04, "N40 1s": -0.03, "N35 1s": -0.03, "O159 1s": -0.09, "N8 1s": 0.08, "N10 1s": 0.1, "N4 1s": 0.08, "N12 1s": 0.04, "N9 1s": 0.09, "N14 1s": 0.05, "O171 1s": -0.1}}], "agreement_of_the_functionals_on_the_changes": {"margin": 0.1, "all methods": {"on_each_atom's_sign": {"agree": 1, "disagree": 0, "too_close_to_tell": 1}, "on_each_pair's_order": {"agree": 0, "disagree": 0, "too_close_to_tell": 1}}, "r²SCAN against HSE06": {"on_each_atom's_sign": {"agree": 1, "disagree": 0, "too_close_to_tell": 1}, "on_each_pair's_order": {"agree": 1, "disagree": 0}, "mean_difference": -0.015, "mean_absolute_difference_as_percent_of_the_mean_size": 9.4, "mean_absolute_difference_in_changes_between_atoms_as_percent_of_their_mean_size": 8.3}, "PBEsol against HSE06": {"on_each_atom's_sign": {"agree": 1, "disagree": 0, "too_close_to_tell": 1}, "on_each_pair's_order": {"agree": 0, "disagree": 0, "too_close_to_tell": 1}, "mean_difference": -0.02, "mean_absolute_difference_as_percent_of_the_mean_size": 12.5, "mean_absolute_difference_in_changes_between_atoms_as_percent_of_their_mean_size": 16.7}}, "median minutes for one hole on 32 CPUs, with each functional starting from the last one's orbitals": {"PBEsol": 6.5, "r²SCAN": 6.5, "HSE06": 52.1}, "run_times": ["single points of the ground state in VASP, in PBEsol, then r²SCAN, then HSE06, 2 runs (265 to 266 atoms): 4,218 to 7,510 s each on 32 vCPUs (Intel Xeon).", "single points with a core hole in VASP, in PBEsol, then r²SCAN, then HSE06, 10 runs (265 to 266 atoms): 2,601 to 5,669 s each on 32 vCPUs (AMD EPYC, Intel Xeon)."]}